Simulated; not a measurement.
{"series": "Water molecules in amorphous In–Ga–Zn oxides with In:Ga = 5:1", "what_changes": "Zn's share of the cations, and the rate of cooling where the members' names differ in it", "about": "These values are gathered from the members' own records, and the series may have further members that aren't given here. A pair of members is compared in the methods that have both. The methods disagree on it if two put it in opposite orders, each by more than any stated margin, and it's otherwise too close to tell if one is within that margin. Signs are counted likewise. A percentage is null where the mean size is within the margin. Agreement between methods doesn't show that they're right.", "quantities": [{"quantity": "the mean over sites of the formation energy at charge 0, as two hydroxyls, in eV", "methods_and_checks": ["Plane-wave PAW DFT in our DFT code, in periodic amorphous cells of about 72 metal atoms that a learned potential quenched and r²SCAN relaxed. r²SCAN found the structures, and the hybrids are single points there. DD-PBE0 has 1/ε∞ of exact exchange, and HISS is a double range-separated hybrid. Each site is an O that was chosen beside its cell's widest void. \"HSE06, relaxed\" is no single point, but has each structure converged again in HSE06. At each charge DFT relaxed starting structures about the site. Where a first round of those gave a form of the wanted sort, with an even number of electrons, a learned potential proposed more. The lowest form of that sort was taken, which needn't be the lowest in the cell. Where hops were searched, it then settled, step by step, into any lower minimum that it reaches with its charge kept, either over less than 0.2 eV or, if that minimum is no hop away, by a way no higher than its lowest hop. The film wasn't annealed about it. Only the neutral molecule was searched, whole or split into two hydroxyls. For those, each H in turn was also tried on every O within 6 Å of the chosen one, so they needn't be neighbours. The first starts lay within about 3.5 Å of the chosen O, and were followed wherever they relaxed to. No dispersion correction was added, which would lower a molecule's energy in the film. Its turning and rattling are treated as harmonic vibrations, which is crude in a wide void. A formation energy counts from the free molecule at rest. A site that has no such form, as one that traps nothing, has no value. Two sites that lead to one form count once. The methods share their sites, so they can agree on a difference that is only the sites' scatter. At 30 sites of ten such defects in three compositions, r²SCAN's search was repeated with up to twice the starts and other random shakes. Of their 55 forms, 51 kept their energy within 0.05 eV. The other four differed by 0.3 to 0.5 eV (20 to 35% of r²SCAN's mean gap), two each way, so a search can miss a lower form. In cells four times as large, relaxed again in r²SCAN at the lower cutoff and with no new search, 55 formation energies moved by 0.13 eV, and 39 levels by 0.12 (root mean squares; both about 9% of that gap). Those of charged added O, of two holes and of two trapped electrons moved by up to 0.5. At the same structures, 16 r²SCAN levels differed in VASP by 0.04 eV, and 47 formation energies by 0.08 (root mean squares; 3 and 6% of that gap). No energy or level of this defect in an amorphous film was compared with a measurement, so those and their trends with composition are unchecked. In crystals, the enthalpies of making Zn(OH)₂, GaOOH and In(OH)₃ from their metals' oxides and water vapour were compared with measured ones, at 298 K and with r²SCAN's harmonic modes. HSE06's were 20% off (0.14 eV for each H₂O; a root mean square), within our bar of 0.2 eV, DD-PBE0's 19%, HISS's 18% and r²SCAN's 6%. HSE06's changes between metals were off by 97% of the measured changes (0.2 eV), which misses our bar of 50%, mostly as it binds GaOOH's water too weakly. The other hybrids' were about as far off, and r²SCAN's by 25%."], "members": [{"member": "In:Ga:Zn = 5:1:3, cooled at 10 K/ps", "note": "Over 6 of 6 sites, with a standard error of about 0.14.", "r²SCAN": -1.3, "HSE06": -1.03, "DD-PBE0": -1.06, "HISS": -1.24, "HSE06, relaxed": -1.02}, {"member": "In:Ga:Zn = 5:1:6, cooled at 10 K/ps", "note": "Over 7 of 7 sites, with a standard error of about 0.13.", "r²SCAN": -1.17, "HSE06": -0.88, "DD-PBE0": -0.91, "HISS": -1.09, "HSE06, relaxed": -0.87}], "agreement": {"margin": 0.2, "all methods": {"on_each_member's_sign": {"agree": 2, "disagree": 0}, "on_each_pair's_order": {"agree": 0, "disagree": 0, "too_close_to_tell": 1}}, "HSE06 against r²SCAN": {"on_each_member's_sign": {"agree": 2, "disagree": 0}, "on_each_pair's_order": {"agree": 0, "disagree": 0, "too_close_to_tell": 1}, "mean_difference": 0.28, "mean_absolute_difference_as_percent_of_the_mean_size": 22.7, "mean_absolute_difference_in_changes_between_members_as_percent_of_their_mean_size": null}, "DD-PBE0 against r²SCAN": {"on_each_member's_sign": {"agree": 2, "disagree": 0}, "on_each_pair's_order": {"agree": 0, "disagree": 0, "too_close_to_tell": 1}, "mean_difference": 0.25, "mean_absolute_difference_as_percent_of_the_mean_size": 20.2, "mean_absolute_difference_in_changes_between_members_as_percent_of_their_mean_size": null}, "HISS against r²SCAN": {"on_each_member's_sign": {"agree": 2, "disagree": 0}, "on_each_pair's_order": {"agree": 0, "disagree": 0, "too_close_to_tell": 1}, "mean_difference": 0.07, "mean_absolute_difference_as_percent_of_the_mean_size": 5.7, "mean_absolute_difference_in_changes_between_members_as_percent_of_their_mean_size": null}, "HSE06, relaxed against r²SCAN": {"on_each_member's_sign": {"agree": 2, "disagree": 0}, "on_each_pair's_order": {"agree": 0, "disagree": 0, "too_close_to_tell": 1}, "mean_difference": 0.29, "mean_absolute_difference_as_percent_of_the_mean_size": 23.5, "mean_absolute_difference_in_changes_between_members_as_percent_of_their_mean_size": null}}}, {"quantity": "the mean over sites of the formation energy at charge 0, as a whole molecule, in eV", "methods_and_checks": ["Plane-wave PAW DFT in our DFT code, in periodic amorphous cells of about 72 metal atoms that a learned potential quenched and r²SCAN relaxed. r²SCAN found the structures, and the hybrids are single points there. DD-PBE0 has 1/ε∞ of exact exchange, and HISS is a double range-separated hybrid. Each site is an O that was chosen beside its cell's widest void. \"HSE06, relaxed\" is no single point, but has each structure converged again in HSE06. At each charge DFT relaxed starting structures about the site. Where a first round of those gave a form of the wanted sort, with an even number of electrons, a learned potential proposed more. The lowest form of that sort was taken, which needn't be the lowest in the cell. Where hops were searched, it then settled, step by step, into any lower minimum that it reaches with its charge kept, either over less than 0.2 eV or, if that minimum is no hop away, by a way no higher than its lowest hop. The film wasn't annealed about it. Only the neutral molecule was searched, whole or split into two hydroxyls. For those, each H in turn was also tried on every O within 6 Å of the chosen one, so they needn't be neighbours. The first starts lay within about 3.5 Å of the chosen O, and were followed wherever they relaxed to. No dispersion correction was added, which would lower a molecule's energy in the film. Its turning and rattling are treated as harmonic vibrations, which is crude in a wide void. A formation energy counts from the free molecule at rest. A site that has no such form, as one that traps nothing, has no value. Two sites that lead to one form count once. The methods share their sites, so they can agree on a difference that is only the sites' scatter. At 30 sites of ten such defects in three compositions, r²SCAN's search was repeated with up to twice the starts and other random shakes. Of their 55 forms, 51 kept their energy within 0.05 eV. The other four differed by 0.3 to 0.5 eV (20 to 35% of r²SCAN's mean gap), two each way, so a search can miss a lower form. In cells four times as large, relaxed again in r²SCAN at the lower cutoff and with no new search, 55 formation energies moved by 0.13 eV, and 39 levels by 0.12 (root mean squares; both about 9% of that gap). Those of charged added O, of two holes and of two trapped electrons moved by up to 0.5. At the same structures, 16 r²SCAN levels differed in VASP by 0.04 eV, and 47 formation energies by 0.08 (root mean squares; 3 and 6% of that gap). No energy or level of this defect in an amorphous film was compared with a measurement, so those and their trends with composition are unchecked. In crystals, the enthalpies of making Zn(OH)₂, GaOOH and In(OH)₃ from their metals' oxides and water vapour were compared with measured ones, at 298 K and with r²SCAN's harmonic modes. HSE06's were 20% off (0.14 eV for each H₂O; a root mean square), within our bar of 0.2 eV, DD-PBE0's 19%, HISS's 18% and r²SCAN's 6%. HSE06's changes between metals were off by 97% of the measured changes (0.2 eV), which misses our bar of 50%, mostly as it binds GaOOH's water too weakly. The other hybrids' were about as far off, and r²SCAN's by 25%."], "members": [{"member": "In:Ga:Zn = 5:1:3, cooled at 10 K/ps", "note": "Over 6 of 6 sites, with a standard error of about 0.12.", "r²SCAN": -0.44, "HSE06": -0.13, "DD-PBE0": -0.15, "HISS": -0.23, "HSE06, relaxed": -0.14}, {"member": "In:Ga:Zn = 5:1:6, cooled at 10 K/ps", "note": "Over 7 of 7 sites, with a standard error of about 0.13.", "r²SCAN": -0.69, "HSE06": -0.36, "DD-PBE0": -0.38, "HISS": -0.46, "HSE06, relaxed": -0.36}], "agreement": {"margin": 0.19, "all methods": {"on_each_member's_sign": {"agree": 1, "disagree": 0, "too_close_to_tell": 1}, "on_each_pair's_order": {"agree": 1, "disagree": 0}}, "HSE06 against r²SCAN": {"on_each_member's_sign": {"agree": 1, "disagree": 0, "too_close_to_tell": 1}, "on_each_pair's_order": {"agree": 1, "disagree": 0}, "mean_difference": 0.32, "mean_absolute_difference_as_percent_of_the_mean_size": 56.6, "mean_absolute_difference_in_changes_between_members_as_percent_of_their_mean_size": 8.0}, "DD-PBE0 against r²SCAN": {"on_each_member's_sign": {"agree": 1, "disagree": 0, "too_close_to_tell": 1}, "on_each_pair's_order": {"agree": 1, "disagree": 0}, "mean_difference": 0.3, "mean_absolute_difference_as_percent_of_the_mean_size": 53.1, "mean_absolute_difference_in_changes_between_members_as_percent_of_their_mean_size": 8.0}, "HISS against r²SCAN": {"on_each_member's_sign": {"agree": 2, "disagree": 0}, "on_each_pair's_order": {"agree": 1, "disagree": 0}, "mean_difference": 0.22, "mean_absolute_difference_as_percent_of_the_mean_size": 38.9, "mean_absolute_difference_in_changes_between_members_as_percent_of_their_mean_size": 8.0}, "HSE06, relaxed against r²SCAN": {"on_each_member's_sign": {"agree": 1, "disagree": 0, "too_close_to_tell": 1}, "on_each_pair's_order": {"agree": 1, "disagree": 0}, "mean_difference": 0.315, "mean_absolute_difference_as_percent_of_the_mean_size": 55.8, "mean_absolute_difference_in_changes_between_members_as_percent_of_their_mean_size": 12.0}}}, {"quantity": "the mean over sites of the energy of the lowest two hydroxyls over the lowest whole molecule's, in eV", "methods_and_checks": ["Plane-wave PAW DFT in our DFT code, in periodic amorphous cells of about 72 metal atoms that a learned potential quenched and r²SCAN relaxed. r²SCAN found the structures, and the hybrids are single points there. DD-PBE0 has 1/ε∞ of exact exchange, and HISS is a double range-separated hybrid. Each site is an O that was chosen beside its cell's widest void. \"HSE06, relaxed\" is no single point, but has each structure converged again in HSE06. At each charge DFT relaxed starting structures about the site. Where a first round of those gave a form of the wanted sort, with an even number of electrons, a learned potential proposed more. The lowest form of that sort was taken, which needn't be the lowest in the cell. Where hops were searched, it then settled, step by step, into any lower minimum that it reaches with its charge kept, either over less than 0.2 eV or, if that minimum is no hop away, by a way no higher than its lowest hop. The film wasn't annealed about it. Only the neutral molecule was searched, whole or split into two hydroxyls. For those, each H in turn was also tried on every O within 6 Å of the chosen one, so they needn't be neighbours. The first starts lay within about 3.5 Å of the chosen O, and were followed wherever they relaxed to. No dispersion correction was added, which would lower a molecule's energy in the film. Its turning and rattling are treated as harmonic vibrations, which is crude in a wide void. A formation energy counts from the free molecule at rest. A site that has no such form, as one that traps nothing, has no value. Two sites that lead to one form count once. The methods share their sites, so they can agree on a difference that is only the sites' scatter. At 30 sites of ten such defects in three compositions, r²SCAN's search was repeated with up to twice the starts and other random shakes. Of their 55 forms, 51 kept their energy within 0.05 eV. The other four differed by 0.3 to 0.5 eV (20 to 35% of r²SCAN's mean gap), two each way, so a search can miss a lower form. In cells four times as large, relaxed again in r²SCAN at the lower cutoff and with no new search, 55 formation energies moved by 0.13 eV, and 39 levels by 0.12 (root mean squares; both about 9% of that gap). Those of charged added O, of two holes and of two trapped electrons moved by up to 0.5. At the same structures, 16 r²SCAN levels differed in VASP by 0.04 eV, and 47 formation energies by 0.08 (root mean squares; 3 and 6% of that gap). No energy or level of this defect in an amorphous film was compared with a measurement, so those and their trends with composition are unchecked. In crystals, the enthalpies of making Zn(OH)₂, GaOOH and In(OH)₃ from their metals' oxides and water vapour were compared with measured ones, at 298 K and with r²SCAN's harmonic modes. HSE06's were 20% off (0.14 eV for each H₂O; a root mean square), within our bar of 0.2 eV, DD-PBE0's 19%, HISS's 18% and r²SCAN's 6%. HSE06's changes between metals were off by 97% of the measured changes (0.2 eV), which misses our bar of 50%, mostly as it binds GaOOH's water too weakly. The other hybrids' were about as far off, and r²SCAN's by 25%."], "members": [{"member": "In:Ga:Zn = 5:1:3, cooled at 10 K/ps", "note": "Over 6 of 6 sites, with a standard error of about 0.20.", "r²SCAN": -0.87, "HSE06": -0.9, "DD-PBE0": -0.91, "HISS": -1.01, "HSE06, relaxed": -0.88}, {"member": "In:Ga:Zn = 5:1:6, cooled at 10 K/ps", "note": "Over 7 of 7 sites, with a standard error of about 0.15.", "r²SCAN": -0.47, "HSE06": -0.52, "DD-PBE0": -0.52, "HISS": -0.63, "HSE06, relaxed": -0.51}], "agreement": {"margin": 0.28, "all methods": {"on_each_member's_sign": {"agree": 2, "disagree": 0}, "on_each_pair's_order": {"agree": 1, "disagree": 0}}, "HSE06 against r²SCAN": {"on_each_member's_sign": {"agree": 2, "disagree": 0}, "on_each_pair's_order": {"agree": 1, "disagree": 0}, "mean_difference": -0.04, "mean_absolute_difference_as_percent_of_the_mean_size": 6.0, "mean_absolute_difference_in_changes_between_members_as_percent_of_their_mean_size": 5.0}, "DD-PBE0 against r²SCAN": {"on_each_member's_sign": {"agree": 2, "disagree": 0}, "on_each_pair's_order": {"agree": 1, "disagree": 0}, "mean_difference": -0.045, "mean_absolute_difference_as_percent_of_the_mean_size": 6.7, "mean_absolute_difference_in_changes_between_members_as_percent_of_their_mean_size": 2.5}, "HISS against r²SCAN": {"on_each_member's_sign": {"agree": 2, "disagree": 0}, "on_each_pair's_order": {"agree": 1, "disagree": 0}, "mean_difference": -0.15, "mean_absolute_difference_as_percent_of_the_mean_size": 22.4, "mean_absolute_difference_in_changes_between_members_as_percent_of_their_mean_size": 5.0}, "HSE06, relaxed against r²SCAN": {"on_each_member's_sign": {"agree": 2, "disagree": 0}, "on_each_pair's_order": {"agree": 1, "disagree": 0}, "mean_difference": -0.025, "mean_absolute_difference_as_percent_of_the_mean_size": 3.7, "mean_absolute_difference_in_changes_between_members_as_percent_of_their_mean_size": 7.5}}}]}